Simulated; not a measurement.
{"formula": "Na2Se", "space_group": "Fm-3m", "property": "point defect", "of": {"defect": "Cl on Se's site"}, "method": {"name": "HSE06 supercell at one k-point, with the atoms held where r²SCAN+rVV10 left them after a search in PBEsol, and corrected for its size", "program": "VASP 6.6.1, with our DFT code for the band gap and the permittivities, and pydefect 0.10.1 for the correction"}, "notes": ["Charges from +1 to −1 were calculated, in a supercell of 48 atoms whose images lie 11.7 Å apart. There, at one mean-value k-point, away from Γ, VASP relaxed nine defect structures with PBEsol, and then, with r²SCAN+rVV10, the best at each charge that the defect held. A relaxation stops, often at its first step in the second functional, once it is predicted to gain under 4 meV more in the first or 8 meV in the second, and that gain is counted. One that runs out of steps may have up to 50 meV left. The size correction (after Kumagai and Oba) uses a static permittivity of 6.3.", "Only the nearest neighbours are listed, so longer bonds may be left out.", "The remaining notes are on the crystal's structure and ground state.", "The gap in r²SCAN+rVV10 is typically 20 to 30% too narrow, by our tests."], "caution": "Some of these results are doubtful; see the notes after them.", "structure": {"cell": {"a": 6.751}, "sites": [["Na", "8c", 0.25, 0.25, 0.25], ["Se", "4a", 0, 0, 0]], "relaxed_in": "r²SCAN+rVV10", "starting_structure": "a measured one from the Crystallography Open Database"}, "values": {"host_band_gap_eV": 3.04, "stable_charges": [1, 0], "transition_levels": [{"charges": "+1/0", "above_valence_band_eV": 2.96, "below_conduction_band_eV": 0.09, "kind": "shallow donor"}]}, "ground_state": {"method": "r²SCAN+rVV10", "program": "our DFT code", "energy_above_hull_meV_per_atom": 0, "magnetic_order": "none"}, "notes_on_the_results": {"notes": ["VASP then ran HSE06 on two of the defect's structures and on the perfect cell, with the atoms held. Those are the states that were stable in r²SCAN or might become so, and the hybrid hasn't tested any other charge. The valence-band top is the perfect cell's highest level, moved by r²SCAN's step from its k-point to the true top, and the gap of 3.0 eV is HSE06's by our DFT code.", "As the Fermi level rises through the gap, the defect's charge goes from +1 to 0. (+1/0) is shallow: no deeper state of its electron was found, and a hydrogen-like model with a calculated band mass of 0.26 free-electron masses binds it by roughly 0.089 eV. No negative state was found to be stable in the gap.", "Counting from the valence-band top, the study from r²SCAN+rVV10's energies, in the same gap, has (+1/0) shallow, about 0.089 eV from the conduction-band bottom by a hydrogen-like model.", "At a charge of +1, it has 8 Na at 3.01 to 3.08 Å, where Se had 8 Na at 2.92 Å.", "In HSE06 some of the charge is in a band at a charge of 0, so that state is left out.", "At a charge of −1 the extra electrons spread widely from each of the search's usual starting structures that settled in PBEsol, whose conduction band lies too low. So three distorted starting structures were relaxed again at a k-point where that band lies 1.03 eV higher. None gave a settled structure with those electrons localised in the gap. A DX centre isn't ruled out.", "These further numbers aren't settled. A state at a charge of 0 isn't counted, since some of the charge is in a band. If it is counted, then by HSE06's own states, at +1 and 0, (+1/0) lies 0.07 eV inside the conduction band. The energy of so spread an electron depends on the cell. At its one k-point, the perfect crystal's lowest empty level lies 0.61 eV above the conduction-band bottom, and the electron gains up to 0.11 eV by exchange with itself.", "A shallow level's depth isn't the hybrid's own, since the model takes its mass and permittivity from the study in r²SCAN. HSE06 often makes so wide a gap too narrow, by a few tenths of an eV or, in the widest, by over 2 eV, so levels may lie further from one edge or both than is given, and one just inside the true gap may be missed.", "The remaining notes are on the crystal's structure and ground state.", "Learned potentials relaxed some other structures of this formula and put them higher, and DFT didn't calculate them, so one may still be lower."], "on_the_method": {"known_error": "Twenty donors' levels were 0.13 eV from measured ones on average, but the eight deeper than 0.1 eV were 0.3 off and the worst 1.2."}}, "run_times": {"this_property": ["Our DFT code, r²SCAN single point, 2 runs (3 atoms): 4 s (5×5×5 k-mesh) and 5 s (8×8×8 k-mesh) on 4 vCPUs (AMD EPYC).", "Our DFT code, r²SCAN single point with band energies, 2 runs (3 atoms, 5×5×5 k-mesh): 5 s (bands at 9 k-points) and 6 s (bands at 47 k-points) on 4 vCPUs (AMD EPYC).", "Our DFT code, HSE06 single point with band energies (3 atoms, 5×5×5 k-mesh, bands at 1 k-point): 8 s on 16 vCPUs (AMD EPYC).", "Our DFT code, r²SCAN single point with band energies (3 atoms, 6×6×6 k-mesh, bands at 4 k-points): 6 s on 4 vCPUs (AMD EPYC).", "Our DFT code, r²SCAN DFPT Γ-point phonons, permittivity and Born charges with their ground state (3 atoms, 6×6×6 k-mesh, further k-points of its own for the field's response): 21 s on 4 vCPUs (AMD EPYC).", "pydefect, finite-size charge corrections, 9 runs: 2 s each on 4 vCPUs (AMD EPYC), summing to 18 s.", "Its runs, timed or not, include those on the perfect crystal, and the semilocal search for the defect's structures."]}}